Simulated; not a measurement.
{"formula": "FeCo2Ni", "space_group": "I-4m2", "property": "electric field gradients and quadrupole couplings", "method": {"name": "r²SCAN", "program": "our DFT code", "known_error": "In our tests on 74 crystals, none a known magnet or with a U, 83 quadrupole couplings lay typically 10% from the measured ones, but small ones can be far off, and in four salts with nearly degenerate d orbitals Fe's Mössbauer splittings were mostly 1.6 to 3 times too large."}, "notes": ["The gradients are for atoms at rest. Vzz is the tensor's principal value of largest size. A coupling is the size of eQVzz/h, for the isotope's tabulated quadrupole moment Q (Stone, IAEA, INDC(NDS)-0833, 2021). A site's number counts its element's sites in the structure's order.", "The gradient at Ni is less sure than the known error says. In our repeats of gradients over 0.3 × 10²¹ V/m² that passed our other checks, our DFT code's and VASP's sizes differed by over a quarter at 17 of 48 sites of Ni and 12 of 44 of Ir, against 4% of all others.", "The gradients are those of the magnetic state, whose order, uneven filling of the orbitals or slight distortion can give a site a gradient or an asymmetry that the structure's symmetry forbids. Where it makes a site's atoms differ, the largest is given. An NQR line leaves out the hyperfine field of that order, which would split it.", "The remaining notes are on the crystal's structure and ground state.", "r²SCAN puts the magnetic metals Cr, Fe and Co too low in energy beside many of their compounds, so one that has been made can seem unstable, most of all where that element is among its competing phases.", "r²SCAN can give a metal moments that are too large, or that the real one lacks, and can choose the wrong order."], "caution": "Some of these results are doubtful; see the notes after them.", "values": {"sites": {"Fe": {"Vzz_1e21_V_per_m2": 0.4, "asymmetry": 0.0}, "Co1": {"Vzz_1e21_V_per_m2": 2.86, "asymmetry": 0.0, "Vzz_axis": "along c", "isotope": "59Co", "quadrupole_coupling_size_MHz": 29.0, "highest_NQR_line_MHz": 6.21}, "Co2": {"Vzz_1e21_V_per_m2": 0.13, "asymmetry": 0.0, "Vzz_axis": "along c", "isotope": "59Co", "quadrupole_coupling_size_MHz": 1.32, "highest_NQR_line_MHz": 0.283}, "Ni": {"Vzz_1e21_V_per_m2": -0.19, "asymmetry": 0.0, "isotope": "61Ni", "quadrupole_coupling_size_MHz": 0.747, "highest_NQR_line_MHz": 0.373}}}, "structure": {"cell": {"a": 3.557, "c": 6.912}, "sites": [["Fe", "2a", 0, 0, 0], ["Co", "2b", 0, 0, 0.5], ["Co", "2c", 0, 0.5, 0.25], ["Ni", "2d", 0, 0.5, 0.75]], "relaxed_in": "r²SCAN", "starting_structure": "a calculated one from the Alexandria database"}, "ground_state": {"method": "r²SCAN", "program": "our DFT code", "energy_above_hull_meV_per_atom": 80, "magnetic_order": "ferromagnetic"}, "notes_on_the_results": {"notes": ["At Co2, a coarser mesh of k-points changes the gradient by 13%.", "By Löwdin's projections, Co1's d orbitals hold 7.74 electrons, and dxy + dx²−y² − (dxz + dyz)/2 − dz² is +0.10, with z along the axis of Vzz; Co2's d orbitals hold 7.79 electrons, and dxy + dx²−y² − (dxz + dyz)/2 − dz² is +0.02, with z along the axis of Vzz. These counts move charge from anions to cations, so they compare only between sites with like neighbours, and to about 0.03 electron. A positive imbalance makes Vzz more positive, but uneven p orbitals, which aren't counted, often outweigh it.", "At Fe and Ni, a coarser mesh of k-points may change the gradient by up to a quarter, or by 0.04 × 10²¹ V/m² where it is small.", "The remaining notes are on the crystal's structure and ground state.", "Another structure of this formula, one from Alexandria in space group P4/mmm, lies 14 meV per atom below the crystal."]}, "run_times": {"this_property": ["Our DFT code, r²SCAN single point with electric field gradients, 2 runs (4 atoms, spin-polarised): 2.4 min (9,216 k-points) and 2.9 min (25,725 k-points) on 16 vCPUs.", "Our DFT code, r²SCAN single point (4 atoms, 4,800 k-points, spin-polarised): 6.2 min on 4 vCPUs (Intel Xeon).", "Together these used 1.8 vCPU-hours."]}}